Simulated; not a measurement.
{"formula": "PtSb2", "space_group": "Pnnm", "property": "electric field gradients and quadrupole couplings", "method": {"name": "r²SCAN", "program": "dft", "known_error": "These runs use's own PAW data, which differ from the ground state's."}, "notes": ["The gradients are for atoms at rest. Vzz is the tensor's principal value of largest size. A coupling is the size of eQVzz/h, for the isotope's tabulated quadrupole moment Q (Stone, IAEA, INDC(NDS)-0833, 2021).", "Spin–orbit coupling is left out, which can move the gradients at and beside Pt and Sb. In our tests it moved some heavy elements' by next to nothing, and Bi's in Bi₂Se₃ by over half.", "We haven't compared a gradient at Pt with measurement, so the known error doesn't cover it."], "caution": "Some of these results are doubtful; see the notes after them.", "structure": {"cell": {"a": 5.335, "b": 6.508, "c": 4.117}, "sites": [["Pt", "2a", 0, 0, 0], ["Sb", "4g", 0.2148, 0.3701, 0]], "relaxed_in": "r²SCAN", "starting_structure": "a calculated one from the Alexandria database"}, "values": {"sites": {"Pt": {"Vzz_1e21_V_per_m2": -3.57, "asymmetry": 0.75, "Vzz_axis": "along c"}, "Sb": {"Vzz_1e21_V_per_m2": 8.57, "asymmetry": 0.23, "isotope": "121Sb", "quadrupole_coupling_size_MHz": 113, "highest_NQR_line_MHz": 33.4}}}, "ground_state": {"method": "r²SCAN", "program": "dft", "energy_above_hull_meV_per_atom": 7, "magnetic_order": "none"}, "notes_on_the_results": {"notes": ["By Löwdin's projections in the DFT code, Pt's d orbitals hold 8.95 electrons, and dxy + dx²−y² − (dxz + dyz)/2 − dz² is +0.02, with z along the axis of Vzz. These counts move charge from anions to cations, so they compare only between sites with like neighbours, and to about 0.03 electron. A positive imbalance makes Vzz more positive, but uneven p orbitals, which aren't counted, often outweigh it.", "The gradient at Pt is what is left of large parts that cancel.", "At Sb, a coarser mesh of k-points may change the gradient by up to a quarter, or by 0.04 × 10²¹ V/m² where it is small.", "The remaining notes are on the crystal's structure and ground state.", "The crystal lies 7 meV per atom above another structure of this formula, a measured one (COD 9012348) in space group Pa-3."]}, "run_times": {"this_property": ["r²SCAN single point with electric field gradients (6 atoms, 2,772 k-points): 68 s on 4 vCPUs (Intel Xeon).", "r²SCAN single point with electric field gradients on a coarser k-mesh as a check (6 atoms, 1,232 k-points): 27 s on 4 vCPUs (Intel Xeon).", "r²SCAN single point (6 atoms, 630 k-points): 23 s on 4 vCPUs (AMD EPYC).", "Together these used 7.9 vCPU-minutes."]}}